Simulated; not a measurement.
{"formula": "C14H10MnN6O4", "space_group": "Cc", "property": "refractive index and optical absorption", "method": {"name": "r²SCAN+rVV10 by independent particles, moved to HSE06's gap, without excitons, local fields, phonons or spin–orbit coupling", "program": "dft", "known_error": "We have no test on magnets, and in our tests on 54 other crystals with direct gaps over 1.2 eV, it missed the refractive index measured below the gap by 3% on average."}, "notes": ["In a magnet one shift for all transitions is crude, and those within an ion's own shell, which colour many such crystals, are missing. Local fields would lower the index and the absorption most for light polarised perpendicular to its chains.", "The onsets share the error of HSE06's gap. In our tests on eight chalcogenides of divalent manganese, HSE06 missed the measured gap by 0.3 eV on average, and was about 1 eV too narrow in the one oxide.", "Coordinates of k are in the reciprocal axes of the conventional cell.", "The remaining notes are on the crystal's structure and ground state.", "Without a U, the gap in r²SCAN+rVV10 of a compound with moments on an open d shell can be several times too narrow.", "r²SCAN+rVV10 can choose the wrong magnetic order, or give one to a crystal that really has none."], "values": {"refractive_index_at_long_wavelengths": 1.67, "electronic_permittivity": 2.8, "refractive_index_at_589_nm": 1.71, "refractive_index_at_589_nm_by_polarisation": {"at 20° from a": 1.65, "along b": 1.67, "at 39° from c": 1.79}, "birefringence_at_long_wavelengths": 0.129, "birefringence_at_589_nm": 0.139, "abbe_number": 30, "onset_of_direct_absorption_at_1_per_μm_eV": 5.08, "onset_above_band_gap_eV": 1.48, "onset_of_direct_absorption_at_10_per_μm_eV": 5.31, "direct_absorption_at_589_nm_per_μm": 0, "efficiency_of_an_ideal_solar_cell_0.5_μm_thick_by_direct_absorption_percent": 0.2}, "structure": {"cell": {"a": 14.451, "b": 12.419, "c": 9.311, "beta": 108.78}, "sites": [["Mn", "4a", -0.0004, 0.1297, -0.0024], ["C", "4a", 0, 0.4025, 0.8093], ["C", "4a", 0.0109, 0.503, 0.7539], ["C", "4a", 0.0519, 0.0188, 0.2933], ["C", "4a", 0.0824, 0.3593, 0.918], ["C", "4a", 0.1002, 0.4401, 0.3053], ["C", "4a", 0.1713, 0.4159, 0.9682], ["C", "4a", 0.1821, 0.4819, 0.4127], ["C", "4a", 0.2342, 0.1223, 0.7016], ["C", "4a", 0.2759, 0.1731, 0.6034], ["C", "4a", 0.2812, 0.1377, 0.8548], ["C", "4a", 0.3616, 0.2351, 0.657], ["C", "4a", 0.3663, 0.2013, 0.9092], ["C", "4a", 0.4082, 0.2505, 0.8124], ["C", "4a", 0.4587, 0.4609, 0.1918], ["O", "4a", 0.0837, 0.0955, 0.2334], ["O", "4a", 0.0889, 0.0133, 0.9263], ["O", "4a", 0.4243, 0.3883, 0.2553], ["O", "4a", 0.4243, 0.49, 0.0571], ["N", "4a", 0.0964, 0.2633, 0.9948], ["N", "4a", 0.1862, 0.2587, 0.0868], ["N", "4a", 0.2317, 0.349, 0.0726], ["N", "4a", 0.2532, 0.1765, 0.4496], ["N", "4a", 0.3184, 0.2342, 0.4097], ["N", "4a", 0.3842, 0.2697, 0.5324], ["H", "4a", 0.1043, 0.3608, 0.259], ["H", "4a", 0.17, 0.0724, 0.6583], ["H", "4a", 0.1938, 0.1446, 0.3658], ["H", "4a", 0.251, 0.4393, 0.4507], ["H", "4a", 0.2513, 0.1005, 0.9357], ["H", "4a", 0.3038, 0.3597, 0.1394], ["H", "4a", 0.4001, 0.2113, 0.0304], ["H", "4a", 0.4313, 0.1409, 0.2727], ["H", "4a", 0.4493, 0.0399, 0.6689], ["H", "4a", 0.4745, 0.2975, 0.8548]], "relaxed_in": "r²SCAN+rVV10", "starting_structure": "a measured one from the Crystallography Open Database"}, "ground_state": {"method": "r²SCAN+rVV10", "program": "dft", "energy_above_hull_meV_per_atom": 244, "magnetic_order": "antiferromagnetic"}, "notes_on_the_results": {"notes": ["Every transition is moved up by 1.76 eV, which makes the least direct gap 3.61 eV, as in HSE06. That is also its band gap, to within 0.02 eV.", "The transition across r²SCAN+rVV10's least direct gap, at the zone-boundary point k = (1, 0, −0.5), is forbidden or nearly so: its Kane energy 2|p|²/m is under 0.01 eV. The first transition at that point whose mean Kane energy is 1 eV or more lies 2.32 eV higher.", "Direct absorption that is under 1 per μm, but can still matter in a thick piece, begins at the least direct gap of 3.61 eV.", "The polarisations' onsets lie close together: their spread, from where one reaches 1 per μm to where all do, is 0.04 eV.", "Up to 11 eV, the mean ε₂, smoothed by 0.1 eV, has peaks of 4.7 at 6.1 eV, 3.6 at 7.7 eV and 1.8 at 9.9 eV."]}, "run_times": {"this_property": ["HSE06 single point with band energies (70 atoms, 9 k-points, bands at 5 k-points, spin-polarised): 84 s on 32 vCPUs (AMD EPYC).", "r²SCAN+rVV10 single point with independent-particle optics (70 atoms, 48 k-points, 24-point k-mesh for the optics, 327 bands, k·p interpolation between the k-points, spin-polarised): 4.8 min on 16 vCPUs (AMD EPYC).", "r²SCAN+rVV10 single point with independent-particle optics (70 atoms, 48 k-points, 1 k-point for the optics, 103 empty bands, spin-polarised): 3.0 min on 16 vCPUs (AMD EPYC).", "Together these used 2.8 vCPU-hours."]}}